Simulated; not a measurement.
{"formula": "Ba3Sc2WO9", "space_group": "P-3m1", "property": "elastic stiffness", "method": {"name": "r²SCAN, from the stresses under strains of about 1% with the atoms relaxed, at 0 K", "program": "dft", "known_error": "In our tests of r²SCAN on semiconductors and insulators without moments, the bulk modulus was typically 6% from the measured one (167 crystals), and the shear modulus 4%, mostly too high (57)."}, "notes": ["The constants are the independent ones, in Voigt's notation, with x along a and y in the plane of a and b.", "The first three moduli are a polycrystal's, as Hill's means of Reuss's and Voigt's bounds, and they give the sound speeds and the Debye temperature. The hydrostatic bulk modulus is a single crystal's, in the limit of zero pressure. The minimum conductivity is Cahill's estimate of what vibrations alone would carry in the same solid fully disordered, at high temperature, and isn't the crystal's.", "An elastically stable crystal can still have unstable vibrations.", "The values leave out spin–orbit coupling.", "The remaining notes are on the crystal's structure and ground state.", "The gap in r²SCAN is typically 20 to 30% too narrow, by our tests."], "structure": {"cell": {"a": 5.823, "c": 7.149}, "sites": [["Ba", "1a", 0, 0, 0], ["Ba", "2d", "1/3", "2/3", 0.3243], ["Sc", "2d", "1/3", "2/3", 0.8431], ["W", "1b", 0, 0, 0.5], ["O", "3e", 0.5, 0, 0], ["O", "6i", 0.157, 0.843, 0.6546]], "relaxed_in": "r²SCAN", "starting_structure": "a calculated one, made by putting other elements into a structure from the Materials Project or the Crystallography Open Database and relaxing it with the learned potential PET-OMat"}, "values": {"bulk_modulus_GPa": 143, "shear_modulus_GPa": 89.9, "young_modulus_GPa": 223, "poisson_ratio": 0.24, "elastically_stable": true, "elastic_constants_GPa": {"C11": 265, "C12": 83.9, "C13": 80.2, "C33": 269, "C44": 87.3, "C14": 3.6}, "density_g_per_cm3": 6.56, "hydrostatic_bulk_modulus_GPa": 143, "bulk_modulus_bounds_GPa": [143, 143], "shear_modulus_bounds_GPa": [89.8, 90.0], "universal_anisotropy_index": 0.01, "bulk_over_shear_modulus": 1.59, "young_moduli_along_x_y_z_GPa": [226, 226, 232], "linear_compressibilities_along_x_y_z_per_TPa": [2.33, 2.33, 2.33], "longitudinal_sound_speed_km_per_s": 6.33, "transverse_sound_speed_km_per_s": 3.7, "mean_sound_speed_km_per_s": 4.1, "debye_temperature_K": 507, "minimum_lattice_thermal_conductivity_W_per_m_K": 1.3}, "ground_state": {"method": "r²SCAN", "program": "dft", "energy_above_hull_meV_per_atom": 0, "magnetic_order": "none"}, "run_times": {"this_property": ["r²SCAN relaxation in a fixed cell for the elastic constants, 4 runs (15 atoms, 100 k-points): from 12 s (5 steps) to 17 s (4 steps) on 16 vCPUs (AMD EPYC), summing to 58 s."]}}